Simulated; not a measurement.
{"film": "amorphous InGaZnO₄", "defect": "one H in an oxygen vacancy", "method": "Plane-wave PAW DFT in VASP 6.6.1, with the potentials In_d, Ga_d_GW, Zn, O and H, at 450 eV, in a periodic amorphous cell of about 72 metal atoms, made self-consistent at the one k-point (¼, ¼, ¼). Each run begins with a rough one in PBEsol, which in a charged cell gives a BRMIX warning, as it starts from neutral atoms. Every run is a single point at a structure that r²SCAN relaxed in our DFT code, in a cell that a learned potential had quenched. A defect's structure is a minimum from a search about one site. It needn't be the lowest there, nor its charge the stable one. The cell has one defect for about 100 O, and a uniform background cancels any charge. Its O are matched to the perfect film's by the least movement, which also names any vacant site, and a distance from the defect is from the nearest of that site and its H. r²SCAN and LAK are meta-GGAs, and HSE06 is a screened hybrid. A quadrupole coupling, as NMR sees it, is C_Q = eQV_zz/h, where V_zz is the largest principal value in size of the electric field gradient at the nucleus, with the atoms at rest and no spin. η is that tensor's asymmetry, from 0 to 1, and near 1 the sign of C_Q means little. Q is 2.85783 for ²H, −25.58 for ¹⁷O, 772 for ¹¹⁵In, 107 for ⁷¹Ga and 122 for ⁶⁷Zn, in mb (Pyykkö, Mol. Phys. 116, 1328, 2018), the last good to 8%. The cores are frozen, so their polarisation is left out. The atoms described are any H, any hydroxyl's O, the nearest metal to any H on metal and, where electrons are trapped, the nearby metal or pair of metals whose spheres gain most s electrons in r²SCAN. Beside an H, those must also match the metals that hold the electrons in our DFT code. If that leaves no O or no metal, the most changed one is added, which is that within 4 Å whose 1s level the defect moves most, up or down. In, Ga and Zn count as bonded to O within 2.65, 2.35 and 2.5 Å, and to H within 2.45, 2.2 and 2.25, and H to O within 1.3.", "film's_making": "The film is modelled by 8 cubic, periodic and stoichiometric cells of 168 atoms, with no surface and no hydrogen of their own. A learned potential cooled each from a melt, at 10 K/ps from 1,900 to 700 K, at no pressure. r²SCAN relaxed the cells to zero pressure, though a cube keeps a shear stress of about 1 GPa, and aged them: it put a vacancy (neutral, and +2) or a proton at each O, or a hydride beside each metal atom, relaxed, undid that and relaxed again, and kept any form that was over 0.04 eV lower with no O–O or metal–metal bond. A wider search can still find lower ones. A sputtered or ALD film isn't made so, and its structure may differ.", "known_errors": "Against PySCF's r²SCAN with all electrons in 11 small molecules, the gradients at In, Ga and Zn were on average 10 to 12% too small with the usual potentials, and 2 to 4% with semicore ones, which free the next s and p shells. With either they were about 4% too small at O, and 3% too large at H. In four cells of amorphous InGaZnO₄, semicore potentials raised In's by 10%, Ga's by 9% and Zn's by 4%. No value here is corrected for that. In five defects' cells with the usual potentials, a cutoff of 600 eV or four k-points moved an element's in r²SCAN by under 1% on average. No larger cell was tried, and no second code has repeated a film.", "lab_check": "Against seven measured couplings of Zn, Ga and O in crystalline oxides and hydroxides, r²SCAN's median miss was 20%, which misses our bar of 15%, LAK's 20% and HSE06's 18%. r²SCAN's were 20 to 26% too small at three Ga, 43% at the one Zn, and up to 17% too large at three O. With semicore potentials, which we tried afterwards, its median miss was 18%. We found none at In or H, or in a film.", "series": "Quadrupole couplings: single H atoms in oxygen vacancies in amorphous InGaZnO₄", "cell": {"name": "cell 1, site 81", "atoms_with_no_defect": "In24 Ga24 Zn24 O96", "side_Å": 12.93, "film's_density_g/cm³": 5.84}, "charge": "−1", "hydrogen_is": "H on metal", "metals_about_the_vacant_site_in_the_perfect_film": "InGa2", "atoms_within_4_Å_of_the_defect_or_described_below,_by_their_numbers_in_this_cell,_xyz_in_Å": "the vacant site: -0.55 -2.21 0.56; H 167: 0.00 0.00 0.00; Ga 40: -1.22 -3.35 1.23; Ga 43: -0.61 0.10 1.41; Zn 61: 0.33 -2.56 -0.67; Zn 70: 1.24 -2.56 2.03; O 100: 1.44 1.03 -1.60; Ga 44: -0.02 2.20 -1.39; O 155: 2.11 -2.07 0.18; O 85: 0.47 -0.85 2.65; O 128: -3.04 -3.11 1.25; O 74: -2.34 -0.49 1.76; O 116: -0.03 -1.57 -2.29; O 102: -0.80 1.93 1.87; O 80: -2.67 -0.44 -0.92; O 136: -0.99 -3.30 3.18; In 0: 2.90 -0.07 -0.38; Ga 30: -3.46 -1.46 0.51; O 73: -1.25 -5.23 0.48; O 147: -1.77 2.44 -0.75; O 109: 0.47 -4.53 -1.40; O 91: 1.30 -4.51 1.88; Zn 67: 0.38 0.33 -3.21; Ga 26: -3.19 1.30 -1.15; O 154: 3.13 0.47 1.81; O 99: 0.92 3.54 -0.58; Zn 50: 1.05 -5.55 0.26; In 18: -2.06 -1.37 -2.78; O 135: -0.43 2.12 -3.17; In 22: -1.51 -5.19 -1.67; Zn 51: 1.94 0.26 3.34; In 17: -0.61 -1.66 4.45", "about_this_form": ["A wider search in r²SCAN has since found a lower form at this site and charge.", "Its H is bonded as at charge +1, and metals nearby trap the two further electrons. Except in Ga-rich films with no In, such forms nearly always lie over their site's form at +1 in HSE06, even with the Fermi level at the conduction edge."], "nuclei": [{"nucleus": "²H of atom 167", "is": "an H on metal", "neighbours_(and_how_many_O_each_metal_has)": "Ga at 1.54 Å (3 O); nearest O at 2.39 and 2.78 Å", "C_Q_MHz": {"r²SCAN": 0.077, "LAK": 0.081, "HSE06": 0.077}, "η": {"r²SCAN": 0.08, "LAK": 0.09, "HSE06": 0.09}}, {"nucleus": "¹⁷O of atom 99", "is": "the most changed O within 4 Å", "neighbours_(and_how_many_O_each_metal_has)": "Ga at 1.83 Å (4 O), In at 2.18 Å (6 O), In at 2.21 Å (6 O)", "from_the_defect_Å": 3.71, "in_the_perfect_film": "Ga at 1.85 Å (5 O), In at 2.07 Å (6 O), In at 2.19 Å (6 O)", "moved_from_there_Å": 0.23, "in_the_perfect_film_in_r²SCAN": {"C_Q_MHz": 4.11, "η": 0.7}, "C_Q_MHz": {"r²SCAN": 4.79, "LAK": 4.43, "HSE06": 5.05}, "η": {"r²SCAN": 0.39, "LAK": 0.38, "HSE06": 0.42}}, {"nucleus": "⁷¹Ga of atom 43", "is": "the nearest metal to an H on metal", "neighbours": "O at 1.86, 1.90 and 1.90 Å; H at 1.54 Å; nearest metal Ga at 3.16 Å", "from_the_defect_Å": 1.54, "in_the_perfect_film": "O at 1.89, 1.89, 1.93, 2.06 and 2.07 Å; nearest metal Zn at 2.92 Å", "moved_from_there_Å": 0.41, "in_the_perfect_film_in_r²SCAN": {"C_Q_MHz": -21.0, "η": 0.8}, "C_Q_MHz": {"r²SCAN": -27.2, "LAK": -27.1, "HSE06": -27.7}, "η": {"r²SCAN": 0.35, "LAK": 0.35, "HSE06": 0.34}}, {"nucleus": "⁷¹Ga of atom 40", "is": "a metal with a share of the trapped electrons", "neighbours": "O at 1.84, 1.97 and 2.02 Å; nearest metal Zn at 2.58 Å", "from_the_defect_Å": 1.48, "in_the_perfect_film": "O at 1.80, 1.86, 1.87 and 1.92 Å; nearest metal Zn at 2.84 Å", "moved_from_there_Å": 0.44, "s_electrons_gained_in_r²SCAN": 0.13, "in_the_perfect_film_in_r²SCAN": {"C_Q_MHz": 12.8, "η": 0.6}, "C_Q_MHz": {"r²SCAN": -29.6, "LAK": -30.9, "HSE06": -30.9}, "η": {"r²SCAN": 0.56, "LAK": 0.53, "HSE06": 0.53}}, {"nucleus": "⁶⁷Zn of atom 61", "is": "a metal with a share of the trapped electrons", "neighbours": "O at 1.94, 2.02 and 2.11 Å; nearest metal Ga at 2.58 Å", "from_the_defect_Å": 1.56, "in_the_perfect_film": "O at 1.94, 2.00, 2.02, 2.07 and 2.40 Å; nearest metal Zn at 2.90 Å", "moved_from_there_Å": 0.51, "s_electrons_gained_in_r²SCAN": 0.08, "in_the_perfect_film_in_r²SCAN": {"C_Q_MHz": -17.1, "η": 0.36}, "C_Q_MHz": {"r²SCAN": -15.3, "LAK": -15.9, "HSE06": -16.2}, "η": {"r²SCAN": 0.83, "LAK": 0.82, "HSE06": 0.8}}], "other_atoms_within_4_Å": {"columns": "the atom (and its neighbours), its distance from the defect in Å, C_Q in MHz in the perfect film in r²SCAN, the same here in r²SCAN, LAK and HSE06, and η here in r²SCAN", "rows": ["Zn 70 (4 O) 2.34 26.4 30.1 30.5 30.1 0.92", "O 100 (In2GaZn, was InGa2) 2.39 4.93 -3.59 -3.41 -3.75 0.13", "Ga 44 (4 O, was 5 O) 2.60 -8.8 29.0 29.2 30.0 0.36", "O 155 (In2Zn2) 2.69 -1.79 2.49 2.32 2.66 0.76", "O 85 (InGaZn2) 2.69 -1.69 -2.34 -2.33 -2.41 0.36", "O 128 (Ga2Zn) 2.74 3.73 4.12 3.82 4.27 0.10", "O 74 (Ga3) 2.76 5.37 4.99 4.70 5.18 0.28", "O 116 (In2Zn2) 2.78 1.78 2.26 2.07 2.36 0.59", "O 102 (In2GaZn, was In2Ga2) 2.80 3.49 3.75 3.63 3.88 0.67", "O 80 (InGa2) 2.86 5.17 6.08 5.81 6.23 0.09", "O 136 (In2Ga) 2.87 5.92 5.70 5.34 5.84 0.58", "In 0 (6 O) 2.93 -135 150 148 158 0.92", "Ga 30 (5 O) 3.01 19.7 14.0 14.0 14.4 0.34", "O 73 (InGa2Zn, was InGa2) 3.10 4.55 3.35 3.19 3.47 0.43", "O 147 (InGa2Zn, was Ga2Zn) 3.10 5.11 3.33 3.18 3.43 0.65", "O 109 (InGaZn2) 3.21 -1.80 -1.58 -1.44 -1.78 0.15", "O 91 (InZn3) 3.23 -1.73 -1.75 -1.77 -1.83 0.65", "Zn 67 (5 O, was 4 O) 3.25 -27.5 15.6 15.9 15.9 0.84", "Ga 26 (4 O) 3.63 -7.4 16.2 16.1 16.9 0.57", "O 154 (In2GaZn) 3.65 -1.67 -1.19 -1.19 -1.26 0.51", "Zn 50 (5 O, was 4 O) 3.71 23.4 21.0 21.3 21.9 0.87", "In 18 (5 O) 3.72 -261 278 275 293 0.87", "O 135 (GaZn2, was InGaZn) 3.83 4.85 4.51 4.19 4.71 0.75", "In 22 (5 O) 3.84 -156 -131 -129 -137 0.93", "Zn 51 (4 O) 3.87 23.1 19.7 20.1 20.1 0.96", "In 17 (5 O) 3.93 -173 210 209 220 0.62"]}, "run_times": ["r²SCAN ground state, with core levels and field gradients, in VASP, 2 runs (168 atoms): 577 to 598 s each on 16 vCPUs (AMD EPYC, Intel Xeon).", "LAK ground state, with core levels and field gradients, in VASP (168 atoms): 865 s on 16 vCPUs (AMD EPYC).", "HSE06 ground state, with core levels and field gradients, in VASP (168 atoms): 3,040 s on 16 vCPUs (AMD EPYC)."]}